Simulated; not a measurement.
{"formula": "Bi2Se2S", "space_group": "Pnma", "property": "point defect", "of": {"defect": "S on Bi's site", "site": ["Bi", "4c", 0.0131, 0.25, 0.1656]}, "method": {"name": "DD-RSH-CAM supercell at one k-point, with the atoms held where r²SCAN+rVV10 left them after a search in PBEsol, and corrected for its size", "program": "VASP 6.6.1, with our DFT code for the band gap and the permittivities, and pydefect 0.10.1 for the correction"}, "notes": ["Charges from +1 to −1 were calculated, in a supercell of 60 atoms whose images lie 11.4 Å apart. There, at one mean-value k-point, away from Γ, VASP relaxed twelve defect structures with PBEsol, and then, with r²SCAN+rVV10, the best at each charge that the defect held. A relaxation stops, often at its first step in the second functional, once it is predicted to gain under 4 meV more in the first or 8 meV in the second, and that gain is counted. One that runs out of steps may have up to 50 meV left. The size correction (after Kumagai and Oba) uses a static permittivity of 21 to 110 by axis. Of two sites it is on the one that is lowest at a charge of +1, by 0.00 eV in PBEsol. Its other charges were started only there, and on another site its levels may differ.", "Only the nearest neighbours are listed, so longer bonds may be left out.", "The remaining notes are on the crystal's structure and ground state.", "Without spin–orbit coupling, the gap in r²SCAN+rVV10 of a compound of Pb, Bi or Po can be far wider than the real one, as it is in PbTe and Bi₂Te₃.", "With spin–orbit coupling a gap in r²SCAN+rVV10 is usually too narrow, so it needn't be nearer the real one than the gap without."], "caution": "The crystal's structure or ground state is in some doubt; see the notes after the results.", "values": {"host_band_gap_eV": 1.47, "stable_charges": [1, -1], "transition_levels": [{"charges": "+1/-1", "above_valence_band_eV": 0.62, "below_conduction_band_eV": 0.85}]}, "structure": {"cell": {"a": 11.651, "b": 4.084, "c": 11.366}, "sites": [["Bi", "4c", 0.0131, 0.25, 0.1656], ["Bi", "4c", 0.3387, 0.25, 0.9627], ["Se", "4c", 0.0526, 0.25, 0.6337], ["Se", "4c", 0.2217, 0.25, 0.2994], ["S", "4c", 0.3815, 0.25, 0.5546]], "relaxed_in": "r²SCAN+rVV10", "starting_structure": "a calculated one from the Materials Project"}, "ground_state": {"method": "r²SCAN+rVV10", "program": "our DFT code", "energy_above_hull_meV_per_atom": 9, "magnetic_order": "none"}, "notes_on_the_results": {"notes": ["VASP then ran DD-RSH-CAM on three of the defect's structures and on the perfect cell, with the atoms held. Those are the states that were stable in r²SCAN or might become so, and the hybrid hasn't tested any other charge. The valence-band top is the perfect cell's highest level, moved by r²SCAN's step from its k-point to the true top, and the gap of 1.5 eV is DD-RSH-CAM's by our DFT code. These values leave out spin–orbit coupling, which narrows the ground state's gap by 0.47 eV. DD-RSH-CAM's share of exact exchange falls from 100% at short range to 7% at long range, which is the inverse of the crystal's electronic permittivity, and is half way between at 0.4 Å.", "As the Fermi level rises through the gap, the defect's charge goes from +1 to −1. (+1/−1) lies 0.62 eV above the valence-band top and 0.85 eV below the conduction-band bottom. It takes more than one electron at once (negative U), and there the charge 0 lies 0.38 eV higher.", "Counting from the valence-band top, the study from r²SCAN+rVV10's energies, in HSE06's gap of 1.5 eV, has (+1/−1) at 0.54 eV. That puts (+1/−1) 1.00 eV below HSE06's conduction-band bottom.", "At a charge of +1, it has 2 S at 2.06 Å and 1 Se at 2.32 Å, where Bi had 3 S at 2.70 to 2.93 Å and 4 Se at 2.87 to 3.42 Å (of which 3 Se are now 3.45 to 4.07 Å away and 1 S is now 3.43 Å away), and lies 0.7 Å off the site. At a charge of −1, it has 2 S at 2.05 to 2.10 Å and 2 Se at 3.24 to 3.34 Å, where Bi had 3 S at 2.70 to 2.93 Å and 4 Se at 2.87 to 3.42 Å (of which 2 Se are now 3.83 to 4.05 Å away and 1 S is now 3.55 Å away), and lies 1.1 Å off the site.", "The remaining notes are on the crystal's structure and ground state.", "The crystal lies 9 meV per atom above another structure of this formula, one built by analogy with a form of Bi₂Te₂S, in space group R-3m.", "The ground state's band edges weren't searched for again with spin–orbit coupling, so its gap with that may be too wide."], "on_the_method": {"known_error": "This sort of defect wasn't checked systematically, but donors' levels deeper than 0.1 eV were 0.4 eV from measured ones on average, and anion vacancies' 0.2 eV."}}, "run_times": {"this_property": ["Our DFT code, r²SCAN DFPT permittivity and Born charges with their ground state (20 atoms, 40 k-points, further k-points of its own for the field's response): 9.6 min on 4 vCPUs (Intel Xeon 6975P-C).", "Our DFT code, RPA@r²SCAN dielectric matrix at one q-point with its ground state (20 atoms, 2 k-points, 2,256 empty bands, 100 eV screening cutoff): 1.8 min on 16 vCPUs (AMD EPYC).", "Our DFT code, DD-RSH-CAM single point (20 atoms, 32 k-points): 3.0 min on 32 vCPUs (AMD EPYC).", "Our DFT code, DD-RSH-CAM's screened stand-in single point with band energies (20 atoms, 32 k-points, bands at 4 k-points): 4.1 min on 32 vCPUs (AMD EPYC).", "Our DFT code, r²SCAN single point, 2 runs (20 atoms): 18 s (20 k-points) and 24 s (84 k-points) on 4 vCPUs.", "Our DFT code, r²SCAN single point with band energies, 3 runs (20 atoms, 20 k-points): from 26 s (bands at 24 k-points) to 33 s (bands at 18 k-points) on 4 vCPUs (Intel Xeon), summing to 91 s.", "Our DFT code, HSE06 single point with band energies (20 atoms, 32 k-points, bands at 4 k-points): 3.4 min on 32 vCPUs (AMD EPYC).", "Our DFT code, r²SCAN single point with band energies (20 atoms, 63 k-points, bands at 4 k-points): 36 s on 4 vCPUs (AMD EPYC).", "Our DFT code, r²SCAN DFPT Γ-point phonons, permittivity and Born charges with their ground state (20 atoms, 40 k-points, further k-points of its own for the field's response): 3.8 min on 16 vCPUs (AMD EPYC).", "pydefect, finite-size charge corrections, 13 runs: 2 to 4 s each on 4 vCPUs, summing to 43 s.", "Its runs, timed or not, include those on the perfect crystal, and the semilocal search for the defect's structures."]}}